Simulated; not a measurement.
{"formula": "HfMoAl", "space_group": "Amm2", "property": "orbital make-up of the electronic states", "method": {"name": "r²SCAN, with Löwdin's projections of the states", "program": "our DFT code", "known_error": "In our tests on 61 crystals, our DFT code and VASP agreed within 0.05 eV on a centre and 1 point on a share nine times in ten, but another choice of orbitals often changes a share by 10 to 60% of itself, and typically moves a centre by 0.1 eV, or by 0.3 for an early metal's d and 0.7 for a metal's p."}, "notes": ["Our DFT code projects the states on free atoms' orbitals, made orthogonal by Löwdin's method, and our own script averages over energy, so counts and shares are approximate.", "A shell's centre is the mean energy of the middle 80% of its filled states, over all its element's atoms, and its marks are the means around their 10% and 90% points. Its count includes its share of the bonds, so a formally empty shell has one too.", "Energies are from the Fermi level, and states are counted down to −17 eV. A shell may have gaps between its marks, so its centre is a mean and needn't be a level. Weight in a distant band can pull a mark far out, and the centre too.", "Densities of states are of both spins, and are converged to about 5%, except beside narrow peaks and in dips. Those at the Fermi level are averaged over about 0.1 eV, so beside a steep edge they take in its tail.", "The rest of the states lies in shells that aren't named, such as most elements' outer s, or in no orbital, as between the atoms. Most metals' empty p shells aren't projected on, so their neighbours' counts and shares take in part of that weight.", "These states are calculated without spin–orbit coupling, which would split Hf 5d."], "values": {"filled_shells": {"Hf 5d": {"electrons_per_atom": 2.9, "centre_eV": -1.85, "lower_mark_eV": -4.6, "upper_mark_eV": -0.3}, "Mo 4d": {"electrons_per_atom": 5.4, "centre_eV": -2.24, "lower_mark_eV": -4.3, "upper_mark_eV": -0.7}, "Al 3p": {"electrons_per_atom": 2.3, "centre_eV": -3.22, "lower_mark_eV": -6.6, "upper_mark_eV": -0.9}}, "states_at_the_fermi_level_per_eV_per_atom": 0.77, "mean_states_per_eV_per_atom_in_ranges_from_the_fermi_level": {"−1.5 to 0 eV": 0.82, "−0.3 to 0 eV": 0.73, "0 to 0.3 eV": 0.77, "0 to 1.5 eV": 0.61}, "shares_at_the_fermi_level_percent": {"Hf 5d": 45, "Mo 4d": 32, "Al 3p": 12, "the rest": 11}, "states_at_the_fermi_level_per_eV_per_atom_of_its_element": {"Hf 5d": 1.05, "Mo 4d": 0.73, "Al 3p": 0.28}}, "structure": {"cell": {"a": 8.714, "b": 5.263, "c": 9.166}, "sites": [["Hf", "4c", 0.185, 0, 0], ["Hf", "4c", 0.3142, 0, 0.3359], ["Mo", "2a", 0, 0, 0.5011], ["Mo", "2b", 0.5, 0, 0.8397], ["Mo", "4d", 0, 0.2423, 0.2575], ["Al", "4c", 0.2508, 0, 0.6745], ["Al", "4e", 0.5, 0.2449, 0.0847]], "relaxed_in": "r²SCAN", "starting_structure": "a calculated one from the Materials Project"}, "ground_state": {"method": "r²SCAN", "program": "our DFT code", "energy_above_hull_meV_per_atom": 11, "magnetic_order": "none"}, "notes_on_the_results": {"notes": ["Within 1.5 eV of the Fermi level the density of states, per eV and atom and averaged over about 0.1 eV, is highest (1.11) at −1.30 eV. Within 1.5 eV of the Fermi level it is lowest (0.41) at +1.25 eV."]}, "run_times": {"this_property": ["Our DFT code, r²SCAN single point with density of states (12 atoms, 256 k-points, 1,800-point k-mesh for the density of states): 56 s on 16 vCPUs (AMD EPYC)."]}}